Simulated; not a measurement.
{"formula": "Rb2IrF6", "space_group": "P-3m1", "property": "magnetic ordering temperature, exchange couplings and magnons", "method": {"name": "r²SCAN fit to collinear orders' energies, with a classical Monte Carlo", "program": "The DFT code and UppASD 6.0.2", "known_error": "On insulators in our tests, it came within a quarter of the measured ordering temperature for 8 of 17, and was mostly too high."}, "notes": ["The couplings are from the energies of collinear orders, with the relaxed crystal held. 12 runs were made, in cells of up to 36 atoms. The k-meshes have 32 to 75 points.", "The magnons are from linear spin-wave theory without anisotropy.", "The Curie–Weiss temperature is much rougher than an ordering temperature, and can have the wrong sign where couplings compete.", "A coupling's neighbours are the number of such pairs that an atom of its first site has, on average.", "With the same couplings, quantum spins S would have mean-field and Curie–Weiss temperatures (S + 1)/S times as large as these classical ones.", "The values leave out spin–orbit coupling.", "The remaining notes are on the crystal's structure and ground state.", "With spin–orbit coupling a gap in r²SCAN is usually too narrow, so it needn't be nearer the real one than the gap without.", "The magnetic orders were compared without spin–orbit coupling, which is strong on Ir, and can change which is lowest.", "r²SCAN can choose the wrong magnetic order, or give one to a crystal that really has none."], "caution": "The crystal's structure or ground state is in some doubt; see the notes after the results.", "values": {"neel_temperature_K": 2.0, "mean_field_temperature_K": 4.7, "curie_weiss_temperature_K": -3.7, "model_keeps_the_order": true, "magnon_bandwidth_meV": 2.6, "fastest_magnon_speed_km_per_s": 1.6, "slowest_magnon_speed_km_per_s": 0.48, "mean_spins_with_what_they_induce_μB": {"Ir": 1.0}, "chief_couplings": [{"pair": "Ir–Ir", "distance_Å": 4.77, "neighbours": 2, "spins": "opposed", "J_meV": -0.54}, {"pair": "Ir–Ir", "distance_Å": 5.95, "neighbours": 6, "spins": "parallel", "J_meV": 0.02}]}, "structure": {"cell": {"a": 5.952, "c": 4.767}, "sites": [["Rb", "2d", "1/3", "2/3", 0.2887], ["Ir", "1a", 0, 0, 0], ["F", "6i", 0.1581, 0.8419, 0.7756]], "relaxed_in": "r²SCAN", "starting_structure": "a measured one from the Crystallography Open Database"}, "ground_state": {"method": "r²SCAN", "program": "dft", "energy_above_hull_meV_per_atom": 0, "magnetic_order": "antiferromagnetic"}, "notes_on_the_results": {"notes": ["They are fitted to E = −Σ J e·e over pairs of unit vectors, so a positive J favours parallel spins. There are 3 couplings, out to 7.6 Å, which take in those of longer bonds. Of the couplings, 1 is too small to tell from none, and taken as none. The fit misses the energies by 0.00 meV per spin, where those energies span 1.2 meV per spin.", "All of one atom's couplings add up to: Ir +1.21 meV. In such a sum each counts as positive where it favours this order. In the model, parallel spins lie 1.1 meV per spin above this order, with the structure held.", "In the model this order is stable against every small turn, so no spiral, canting or other order lies lower.", "The remaining notes are on the crystal's structure and ground state.", "Learned potentials relaxed some other structures of this formula and put them higher, and DFT didn't calculate them, so one may still be lower.", "Without a U, the gap in r²SCAN of a compound with moments on an open d shell can be several times too narrow.", "Spin–orbit coupling takes the ground state's largest spin moment from 0.52 to 0.27 μB."]}, "run_times": {"this_property": ["r²SCAN single point, 2 runs (18 atoms, 75 k-points, spin-polarised): 11 to 13 s each on 4 vCPUs (AMD EPYC).", "r²SCAN single point, 10 runs (spin-polarised): from 8 s (18 atoms, 60 k-points) to 40 s (36 atoms, 45 k-points) on 16 vCPUs (AMD EPYC), summing to 2.6 min.", "UppASD, classical Heisenberg Monte Carlo temperature scan with the model's ground state and spin waves (2 spins and 8 couplings per cell, supercells of some thousands of spins): 15 s on 16 vCPUs (Intel Xeon).", "Together these used 48 vCPU-minutes."]}}